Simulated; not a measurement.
{"formula": "Zn2CoWO6", "space_group": "R3", "property": "band gap", "method": {"name": "HSE06, without phonons or spin–orbit coupling, but for the values that name the coupling", "program": "dft", "known_error": "In our tests on 44 magnetic insulators of 3d metals, HSE06 missed the measured gap, mostly an edge of absorption, by 0.7 eV on average, and was usually too wide."}, "notes": ["Whether the gap is direct is judged in the zone of the magnetic cell, which is twice as large as the crystal's primitive cell and folds its bands.", "Excitations within a partly filled d shell can absorb light far below this gap.", "That is with the moments along c, and is only an estimate, since a magnet's band edges may be other states in the two methods.", "The remaining notes are on the crystal's structure and ground state.", "r²SCAN+U can choose the wrong magnetic order, or give one to a crystal that really has none."], "values": {"band_gap_eV": 3.33, "gap_type": "indirect", "least_direct_gap_eV": 3.36, "band_gap_with_spin_orbit_eV": 3.27, "sizes_of_the_largest_moments_within_atomic_spheres_μB": {"Co": 2.61}}, "structure": {"cell": {"a": 5.184, "c": 13.841}, "sites": [["Zn", "3a", 0, 0, 0], ["Zn", "3a", 0, 0, 0.4615], ["Co", "3a", 0, 0, 0.7103], ["W", "3a", 0, 0, 0.2124], ["O", "9b", 0.0147, 0.645, 0.9471], ["O", "9b", 0.0494, 0.3676, 0.7831]], "relaxed_in": "r²SCAN+U (U = 2.3 eV on Co and 3 eV on W)", "starting_structure": "a calculated one from the Materials Project"}, "ground_state": {"method": "r²SCAN+U", "program": "dft", "energy_above_hull_meV_per_atom": 57, "band_gap_eV": 2.62, "band_gap_with_spin_orbit_eV": 2.55, "magnetic_order": "antiferromagnetic"}, "notes_on_the_results": {"notes": ["The gap with spin–orbit coupling is HSE06's, less the 0.06 eV that the coupling takes from the gap in r²SCAN+U on this structure.", "The remaining notes are on the crystal's structure and ground state.", "The crystal's relaxation began in space group P1 with 10 atoms in the primitive cell, and ended within 0.03 Å of the higher symmetry of space group R3."]}, "run_times": {"this_property": ["HSE06 single point (20 atoms, 32 k-points, spin-polarised): 21 s on 16 vCPUs (AMD EPYC)."]}}